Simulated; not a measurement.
{"material": "amorphous Hf₀.₆La₀.₄O₁.₈ on GaN", "family": "amorphous insulators on GaN and silicon carbide", "design": {"channel": "GaN", "host": "Hf", "guest": "La", "share": 0.4, "nitrogen": 0}, "what": "one periodic stack of amorphous Hf₀.₆La₀.₄O₁.₈ and GaN(0001), with two interfaces", "formula": "Ga120Hf21La14H18N120O72", "method": "Quenched from the melt with the learned potential PET-MAD, and partly relaxed in r²SCAN with the channel's inner planes held. The barriers use this stack's line-up, HSE06 edges for the channel, and dielectric-dependent PBE0 edges for the vibrating glass. The channel is two mirrored halves, whose backs are capped with hydrogen and face each other across a gap.", "check_against_measurements": {"summary": "Barriers for holes were compared with 18 photoemission values from three groups, mostly of simple oxides on GaN. A change of insulator within one group's values was 0.63 eV off, against 1.03 eV for predicting no change, but among the metal oxides alone it was hardly better than predicting no change. Barriers for electrons failed the same check (1.6 eV off, no better than no change), and oxynitrides, the interface's own dipole and the other properties are unchecked.", "properties": {"barrier for holes": {"bar": "missed, with an error in a change of 0.63 eV, where 0.5 was allowed and predicting no change gives 1.03", "least_change_taken_as_resolved": "0.65 eV"}}, "failed": {"barrier for electrons": "an error in a change of 1.63 eV, against a bar of 0.50 and 1.60 for predicting no change"}}, "known_limit": "Against 12 measured cases on GaN and SiC, ten of this method's conduction edges were within about 0.8 eV, as often high as low. MgO's was about 3 eV too low, and that of an oxide of Al and Ti 1.5 eV too high. So a change in the barrier for electrons between insulators was no better than predicting none.", "caveats": ["By our own rule, a cell is partly crystallised if its cations' strongest Bragg peak is over half a perfect crystal's. Glassy ones have 0.15 to 0.4 of it, and some lie between.", "The hybrid's gaps of these glasses can miss those of real films by about 2 eV either way. Silica's is 9.9 eV against a measured 8.9 (Afanas'ev and Stesmans, 2000), and MgO's barriers on GaN are 2.3 eV for holes and 0.1 for electrons, against a measured 1.2 and 2.8 (Supardan and colleagues, 2019)."], "against_photoemission": "This very pair wasn't compared. In the check's HfO₂ on GaN, the barrier for holes is 0.31 eV above the median of 2 series of measurements (whose values span 1.3 eV). This design may miss by another amount.", "quench_ps": 13.8, "partly_crystallised": false, "strongest_bragg_peak_of_the_cations": 0.331, "barriers_ev": {"electrons": 1.37, "holes": 1.309}, "r2scan_gap_at_one_k_point_ev": 2.416, "largest_force_left_ev_angstrom": 0.266, "structure_from_learned_potential": {"lattice_angstrom": [[9.567, 5.524, 0.0], [-9.567, 5.524, 0.0], [0.0, 0.0, 45.282]], "sites_fractional": [["Ga", 0.9965, 0.4985, 0.6101], ["Ga", 0.1587, 0.8312, 0.6219], ["Ga", 0.0009, 0.0071, 0.6191], ["Ga", 0.1659, 0.3447, 0.6196], ["Ga", 0.3345, 0.6718, 0.6189], ["Ga", 0.3269, 0.1705, 0.62], ["Ga", 0.4966, 0.5018, 0.6216], ["Ga", 0.6656, 0.8351, 0.6198], ["Ga", 0.4993, 0.0025, 0.6209], ["Ga", 0.664, 0.3288, 0.6215], ["Ga", 0.8245, 0.6597, 0.6198], ["Ga", 0.8328, 0.1667, 0.6197], ["N", 0.1641, 0.6681, 0.6055], ["N", 0.3275, 0.9984, 0.6069], ["N", 0.163, 0.1749, 0.605], ["N", 0.3341, 0.5046, 0.6055], ["N", 0.5003, 0.8378, 0.6053], ["N", 0.4997, 0.3354, 0.6068], ["N", 0.6628, 0.6661, 0.6055], ["N", 0.8317, 0.0004, 0.6052], ["N", 0.6666, 0.1673, 0.6057], ["N", 0.8284, 0.4971, 0.6049], ["N", 0.9934, 0.8326, 0.6071], ["N", 0.9961, 0.3323, 0.6035], ["Ga", 0.1689, 0.6694, 0.5614], ["Ga", 0.333, 0.0, 0.5633], ["Ga", 0.1665, 0.1677, 0.5622], ["Ga", 0.3341, 0.5003, 0.5624], ["Ga", 0.501, 0.8349, 0.5624], ["Ga", 0.4999, 0.3338, 0.5632], ["Ga", 0.6654, 0.6665, 0.5626], ["Ga", 0.8329, 0.9996, 0.5623], ["Ga", 0.6666, 0.1667, 0.5627], ["Ga", 0.83, 0.4993, 0.5612], ["Ga", 0.9993, 0.8334, 0.563], ["Ga", 0.9996, 0.3307, 0.5607], ["N", 0.0, 0.5, 0.5481], ["N", 0.1667, 0.8333, 0.5481], ["N", 0.0, 0.0, 0.5481], ["N", 0.1667, 0.3333, 0.5481], ["N", 0.3333, 0.6667, 0.5481], ["N", 0.3333, 0.1667, 0.5481], ["N", 0.5, 0.5, 0.5481], ["N", 0.6667, 0.8333, 0.5481], ["N", 0.5, 0.0, 0.5481], ["N", 0.6667, 0.3333, 0.5481], ["N", 0.8333, 0.6667, 0.5481], ["N", 0.8333, 0.1667, 0.5481], ["Ga", 0.0, 0.5, 0.5049], ["Ga", 0.1667, 0.8333, 0.5049], ["Ga", 0.0, 0.0, 0.5049], ["Ga", 0.1667, 0.3333, 0.5049], ["Ga", 0.3333, 0.6667, 0.5049], ["Ga", 0.3333, 0.1667, 0.5049], ["Ga", 0.5, 0.5, 0.5049], ["Ga", 0.6667, 0.8333, 0.5049], ["Ga", 0.5, 0.0, 0.5049], ["Ga", 0.6667, 0.3333, 0.5049], ["Ga", 0.8333, 0.6667, 0.5049], ["Ga", 0.8333, 0.1667, 0.5049], ["N", 0.1667, 0.6667, 0.4908], ["N", 0.3333, 1.0, 0.4908], ["N", 0.1667, 0.1667, 0.4908], ["N", 0.3333, 0.5, 0.4908], ["N", 0.5, 0.8333, 0.4908], ["N", 0.5, 0.3333, 0.4908], ["N", 0.6667, 0.6667, 0.4908], ["N", 0.8333, 1.0, 0.4908], ["N", 0.6667, 0.1667, 0.4908], ["N", 0.8333, 0.5, 0.4908], ["N", 0.0, 0.8333, 0.4908], ["N", 1.0, 0.3333, 0.4908], ["Ga", 0.1667, 0.6667, 0.4476], ["Ga", 0.3333, 1.0, 0.4476], ["Ga", 0.1667, 0.1667, 0.4476], ["Ga", 0.3333, 0.5, 0.4476], ["Ga", 0.5, 0.8333, 0.4476], ["Ga", 0.5, 0.3333, 0.4476], ["Ga", 0.6667, 0.6667, 0.4476], ["Ga", 0.8333, 1.0, 0.4476], ["Ga", 0.6667, 0.1667, 0.4476], ["Ga", 0.8333, 0.5, 0.4476], ["Ga", 0.0, 0.8333, 0.4476], ["Ga", 1.0, 0.3333, 0.4476], ["N", 0.0, 0.5, 0.4334], ["N", 0.1667, 0.8333, 0.4334], ["N", 0.0, 0.0, 0.4334], ["N", 0.1667, 0.3333, 0.4334], ["N", 0.3333, 0.6667, 0.4334], ["N", 0.3333, 0.1667, 0.4334], ["N", 0.5, 0.5, 0.4334], ["N", 0.6667, 0.8333, 0.4334], ["N", 0.5, 0.0, 0.4334], ["N", 0.6667, 0.3333, 0.4334], ["N", 0.8333, 0.6667, 0.4334], ["N", 0.8333, 0.1667, 0.4334], ["Ga", 0.0, 0.5, 0.3902], ["Ga", 0.1667, 0.8333, 0.3902], ["Ga", 0.0, 0.0, 0.3902], ["Ga", 0.1667, 0.3333, 0.3902], ["Ga", 0.3333, 0.6667, 0.3902], ["Ga", 0.3333, 0.1667, 0.3902], ["Ga", 0.5, 0.5, 0.3902], ["Ga", 0.6667, 0.8333, 0.3902], ["Ga", 0.5, 0.0, 0.3902], ["Ga", 0.6667, 0.3333, 0.3902], ["Ga", 0.8333, 0.6667, 0.3902], ["Ga", 0.8333, 0.1667, 0.3902], ["N", 0.1667, 0.6667, 0.3761], ["N", 0.3333, 1.0, 0.3761], ["N", 0.1667, 0.1667, 0.3761], ["N", 0.3333, 0.5, 0.3761], ["N", 0.5, 0.8333, 0.3761], ["N", 0.5, 0.3333, 0.3761], ["N", 0.6667, 0.6667, 0.3761], ["N", 0.8333, 1.0, 0.3761], ["N", 0.6667, 0.1667, 0.3761], ["N", 0.8333, 0.5, 0.3761], ["N", 0.0, 0.8333, 0.3761], ["N", 1.0, 0.3333, 0.3761], ["H", 0.3333, 1.0, 0.3535], ["H", 0.1667, 0.1667, 0.3535], ["H", 0.3333, 0.5, 0.3535], ["H", 0.5, 0.8333, 0.3535], ["H", 0.6667, 0.6667, 0.3535], ["H", 0.6667, 0.1667, 0.3535], ["H", 0.8333, 0.5, 0.3535], ["H", 0.0, 0.8333, 0.3535], ["H", 1.0, 0.3333, 0.3535], ["Ga", 0.0033, 0.4976, 0.0004], ["Ga", 0.167, 0.8328, 0.9988], ["Ga", 0.0009, 0.9988, 0.0008], ["Ga", 0.1667, 0.3329, 1.0], ["Ga", 0.334, 0.6666, 0.9986], ["Ga", 0.3371, 0.1663, 0.0015], ["Ga", 0.4973, 0.4993, 0.0005], ["Ga", 0.6731, 0.8312, 0.0002], ["Ga", 0.5004, 0.9985, 0.0009], ["Ga", 0.6655, 0.3303, 0.0027], ["Ga", 0.8316, 0.6609, 0.0017], ["Ga", 0.8329, 0.1645, 0.9988], ["N", 0.1686, 0.6681, 0.0138], ["N", 0.3323, 0.9964, 0.0145], ["N", 0.1683, 0.1657, 0.0138], ["N", 0.3326, 0.5011, 0.014], ["N", 0.5038, 0.8317, 0.013], ["N", 0.4994, 0.3342, 0.0152], ["N", 0.6656, 0.6627, 0.0149], ["N", 0.8357, 0.9999, 0.0142], ["N", 0.6668, 0.1642, 0.0147], ["N", 0.8355, 0.4965, 0.0144], ["N", 0.9998, 0.83, 0.0139], ["N", 0.9997, 0.3302, 0.0143], ["Ga", 0.1673, 0.6672, 0.057], ["Ga", 0.3329, 0.999, 0.0575], ["Ga", 0.1669, 0.1669, 0.0573], ["Ga", 0.3332, 0.5005, 0.0571], ["Ga", 0.5004, 0.8327, 0.0568], ["Ga", 0.4997, 0.3337, 0.0579], ["Ga", 0.6662, 0.6662, 0.0577], ["Ga", 0.8336, 0.0004, 0.0573], ["Ga", 0.6672, 0.166, 0.0576], ["Ga", 0.8342, 0.4997, 0.0577], ["Ga", 0.0006, 0.8331, 0.0573], ["Ga", 0.9998, 0.3327, 0.0571], ["N", 0.0, 0.5, 0.0715], ["N", 0.1667, 0.8333, 0.0715], ["N", 0.0, 0.0, 0.0715], ["N", 0.1667, 0.3333, 0.0715], ["N", 0.3333, 0.6667, 0.0715], ["N", 0.3333, 0.1667, 0.0715], ["N", 0.5, 0.5, 0.0715], ["N", 0.6667, 0.8333, 0.0715], ["N", 0.5, 0.0, 0.0715], ["N", 0.6667, 0.3333, 0.0715], ["N", 0.8333, 0.6667, 0.0715], ["N", 0.8333, 0.1667, 0.0715], ["Ga", 0.0, 0.5, 0.1147], ["Ga", 0.1667, 0.8333, 0.1147], ["Ga", 0.0, 0.0, 0.1147], ["Ga", 0.1667, 0.3333, 0.1147], ["Ga", 0.3333, 0.6667, 0.1147], ["Ga", 0.3333, 0.1667, 0.1147], ["Ga", 0.5, 0.5, 0.1147], ["Ga", 0.6667, 0.8333, 0.1147], ["Ga", 0.5, 0.0, 0.1147], ["Ga", 0.6667, 0.3333, 0.1147], ["Ga", 0.8333, 0.6667, 0.1147], ["Ga", 0.8333, 0.1667, 0.1147], ["N", 0.1667, 0.6667, 0.1288], ["N", 0.3333, 1.0, 0.1288], ["N", 0.1667, 0.1667, 0.1288], ["N", 0.3333, 0.5, 0.1288], ["N", 0.5, 0.8333, 0.1288], ["N", 0.5, 0.3333, 0.1288], ["N", 0.6667, 0.6667, 0.1288], ["N", 0.8333, 1.0, 0.1288], ["N", 0.6667, 0.1667, 0.1288], ["N", 0.8333, 0.5, 0.1288], ["N", 0.0, 0.8333, 0.1288], ["N", 1.0, 0.3333, 0.1288], ["Ga", 0.1667, 0.6667, 0.1721], ["Ga", 0.3333, 1.0, 0.1721], ["Ga", 0.1667, 0.1667, 0.1721], ["Ga", 0.3333, 0.5, 0.1721], ["Ga", 0.5, 0.8333, 0.1721], ["Ga", 0.5, 0.3333, 0.1721], ["Ga", 0.6667, 0.6667, 0.1721], ["Ga", 0.8333, 1.0, 0.1721], ["Ga", 0.6667, 0.1667, 0.1721], ["Ga", 0.8333, 0.5, 0.1721], ["Ga", 0.0, 0.8333, 0.1721], ["Ga", 1.0, 0.3333, 0.1721], ["N", 0.0, 0.5, 0.1862], ["N", 0.1667, 0.8333, 0.1862], ["N", 0.0, 0.0, 0.1862], ["N", 0.1667, 0.3333, 0.1862], ["N", 0.3333, 0.6667, 0.1862], ["N", 0.3333, 0.1667, 0.1862], ["N", 0.5, 0.5, 0.1862], ["N", 0.6667, 0.8333, 0.1862], ["N", 0.5, 0.0, 0.1862], ["N", 0.6667, 0.3333, 0.1862], ["N", 0.8333, 0.6667, 0.1862], ["N", 0.8333, 0.1667, 0.1862], ["Ga", 0.0, 0.5, 0.2294], ["Ga", 0.1667, 0.8333, 0.2294], ["Ga", 0.0, 0.0, 0.2294], ["Ga", 0.1667, 0.3333, 0.2294], ["Ga", 0.3333, 0.6667, 0.2294], ["Ga", 0.3333, 0.1667, 0.2294], ["Ga", 0.5, 0.5, 0.2294], ["Ga", 0.6667, 0.8333, 0.2294], ["Ga", 0.5, 0.0, 0.2294], ["Ga", 0.6667, 0.3333, 0.2294], ["Ga", 0.8333, 0.6667, 0.2294], ["Ga", 0.8333, 0.1667, 0.2294], ["N", 0.1667, 0.6667, 0.2436], ["N", 0.3333, 1.0, 0.2436], ["N", 0.1667, 0.1667, 0.2436], ["N", 0.3333, 0.5, 0.2436], ["N", 0.5, 0.8333, 0.2436], ["N", 0.5, 0.3333, 0.2436], ["N", 0.6667, 0.6667, 0.2436], ["N", 0.8333, 1.0, 0.2436], ["N", 0.6667, 0.1667, 0.2436], ["N", 0.8333, 0.5, 0.2436], ["N", 0.0, 0.8333, 0.2436], ["N", 1.0, 0.3333, 0.2436], ["H", 0.3333, 1.0, 0.2661], ["H", 0.1667, 0.1667, 0.2661], ["H", 0.3333, 0.5, 0.2661], ["H", 0.5, 0.8333, 0.2661], ["H", 0.6667, 0.6667, 0.2661], ["H", 0.6667, 0.1667, 0.2661], ["H", 0.8333, 0.5, 0.2661], ["H", 0.0, 0.8333, 0.2661], ["H", 1.0, 0.3333, 0.2661], ["O", 0.2125, 0.2989, 0.7138], ["O", 0.2022, 0.4645, 0.9044], ["O", 0.5422, 0.8719, 0.7109], ["La", 0.1056, 0.3768, 0.7502], ["O", 0.1635, 0.8309, 0.9564], ["O", 0.0033, 0.0251, 0.6607], ["O", 0.3144, 0.2579, 0.8364], ["O", 0.7015, 0.8271, 0.9597], ["O", 0.6354, 0.6659, 0.7082], ["O", 0.6656, 0.527, 0.8564], ["La", 0.4667, 0.4578, 0.8044], ["Hf", 0.3407, 0.263, 0.7363], ["O", 0.474, 0.6185, 0.8435], ["O", 0.3093, 0.0543, 0.7885], ["La", 0.9805, 0.0268, 0.8721], ["O", 0.9787, 0.6457, 0.8427], ["Hf", 0.9351, 0.7652, 0.815], ["Hf", 0.6238, 0.4511, 0.6856], ["O", 0.4991, 0.5148, 0.6629], ["O", 0.6123, 0.89, 0.8623], ["O", 0.6659, 0.8288, 0.6606], ["O", 0.4788, 0.2714, 0.7071], ["Hf", 0.1748, 0.1169, 0.8074], ["O", 0.6193, 0.1763, 0.7595], ["La", 0.3193, 0.0153, 0.6855], ["La", 0.8617, 0.8179, 0.6854], ["O", 0.8829, 0.1733, 0.8756], ["O", 0.8032, 0.3413, 0.8566], ["O", 0.2461, 0.5775, 0.7824], ["Hf", 0.3154, 0.4012, 0.9279], ["O", 0.8077, 0.812, 0.841], ["O", 0.4632, 0.3541, 0.9124], ["Hf", 0.1293, 0.6007, 0.8117], ["O", 0.7682, 0.8695, 0.9021], ["O", 0.1045, 0.9516, 0.8402], ["La", 0.6948, 0.113, 0.6951], ["O", 0.247, 0.2753, 0.7767], ["O", 0.2017, 0.7969, 0.7269], ["Hf", 0.9411, 0.2842, 0.8339], ["O", 0.9652, 0.404, 0.7971], ["Hf", 0.646, 0.4791, 0.9358], ["O", 0.7411, 0.1227, 0.8211], ["La", 0.6574, 0.8799, 0.81], ["O", 0.7605, 0.6362, 0.9054], ["La", 0.2526, 0.8913, 0.8656], ["O", 0.0338, 0.8906, 0.9066], ["Hf", 0.1844, 0.0407, 0.9329], ["O", 0.2803, 0.7283, 0.8407], ["O", 0.8606, 0.1746, 0.6599], ["La", 0.7835, 0.4047, 0.7638], ["O", 0.6101, 0.0803, 0.9069], ["O", 0.4871, 0.0752, 0.847], ["Hf", 0.1631, 0.6704, 0.9353], ["O", 0.0081, 0.979, 0.9597], ["O", 0.2129, 0.0527, 0.7312], ["Hf", 0.6481, 0.6927, 0.8725], ["O", 0.5128, 0.0246, 0.6612], ["O", 0.1375, 0.3799, 0.6586], ["O", 0.3071, 0.7517, 0.8997], ["O", 0.4868, 0.9163, 0.7934], ["Hf", 0.1009, 0.8704, 0.7528], ["Hf", 0.5195, 0.1579, 0.9341], ["Hf", 0.8436, 0.5188, 0.8765], ["O", 0.4767, 0.6214, 0.9009], ["O", 0.3321, 0.6822, 0.9575], ["O", 0.3473, 0.0592, 0.9062], ["O", 0.1364, 0.8059, 0.6625], ["O", 0.9254, 0.17, 0.7157], ["O", 0.7814, 0.622, 0.788], ["Hf", 0.6675, 0.0886, 0.8647], ["O", 0.5884, 0.718, 0.7722], ["Hf", 0.8544, 0.8151, 0.9351], ["O", 0.5714, 0.3122, 0.8089], ["Hf", 0.6906, 0.6404, 0.7487], ["O", 0.5107, 0.4461, 0.7552], ["O", 0.0206, 0.1578, 0.8248], ["Hf", 0.4887, 0.6984, 0.6858], ["O", 0.0837, 0.7354, 0.7884], ["O", 0.6418, 0.3262, 0.9619], ["O", 0.8315, 0.1681, 0.9589], ["O", 0.9824, 0.4605, 0.7297], ["Hf", 0.5089, 0.1111, 0.797], ["Hf", 0.049, 0.2046, 0.6817], ["O", 0.6959, 0.3636, 0.9069], ["O", 0.0053, 0.573, 0.9039], ["La", 0.9551, 0.3131, 0.9252], ["La", 0.5022, 0.2881, 0.8637], ["O", 0.798, 0.6218, 0.6603], ["O", 0.2935, 0.1631, 0.659], ["O", 0.7399, 0.5067, 0.723], ["O", 0.9103, 0.7889, 0.7352], ["O", 0.0266, 0.5059, 0.9598], ["O", 0.0125, 0.9352, 0.7867], ["O", 0.6768, 0.3336, 0.6622], ["O", 0.3102, 0.599, 0.7154], ["O", 0.1732, 0.1924, 0.9116], ["La", 0.3928, 0.7764, 0.7516], ["La", 0.1282, 0.6092, 0.6903], ["O", 0.1748, 0.3388, 0.9596], ["O", 0.1281, 0.4623, 0.8456], ["O", 0.8082, 0.6426, 0.9607], ["O", 0.3369, 0.6879, 0.6592], ["La", 0.5458, 0.8501, 0.9278], ["Hf", 0.3103, 0.6029, 0.8706], ["O", 0.4892, 0.4933, 0.9591], ["O", 0.5015, 0.0062, 0.9599], ["O", 0.3481, 0.1526, 0.9606]]}, "structure_after_r2scan": {"lattice_angstrom": [[9.567, 5.524, 0.0], [-9.567, 5.524, 0.0], [0.0, 0.0, 45.282]], "sites_fractional": [["Ga", 0.9986, 0.4994, 0.6112], ["Ga", 0.1621, 0.8349, 0.6224], ["Ga", 0.0042, 0.0123, 0.6195], ["Ga", 0.168, 0.3465, 0.6197], ["Ga", 0.3391, 0.6738, 0.6186], ["Ga", 0.3299, 0.1709, 0.6197], ["Ga", 0.4995, 0.5029, 0.6216], ["Ga", 0.6698, 0.8375, 0.6198], ["Ga", 0.5012, 0.0038, 0.6212], ["Ga", 0.6653, 0.3314, 0.6217], ["Ga", 0.8275, 0.6624, 0.6203], ["Ga", 0.833, 0.1692, 0.6197], ["N", 0.1666, 0.6698, 0.606], ["N", 0.3302, 0.9993, 0.6065], ["N", 0.1663, 0.1776, 0.6049], ["N", 0.3366, 0.5057, 0.6054], ["N", 0.5045, 0.8404, 0.6051], ["N", 0.5016, 0.337, 0.6065], ["N", 0.6655, 0.6676, 0.6055], ["N", 0.8347, 0.0043, 0.6053], ["N", 0.6675, 0.1695, 0.6058], ["N", 0.831, 0.4995, 0.6052], ["N", 0.9961, 0.8364, 0.6075], ["N", 0.9975, 0.3334, 0.6035], ["Ga", 0.1689, 0.6695, 0.5618], ["Ga", 0.3334, 0.9999, 0.5633], ["Ga", 0.1667, 0.1681, 0.5623], ["Ga", 0.3344, 0.5003, 0.5625], ["Ga", 0.5018, 0.8355, 0.5625], ["Ga", 0.5002, 0.3341, 0.5633], ["Ga", 0.6658, 0.6666, 0.5628], ["Ga", 0.8333, 0.0002, 0.5625], ["Ga", 0.6665, 0.1669, 0.5629], ["Ga", 0.8304, 0.4995, 0.5617], ["Ga", 0.9995, 0.834, 0.5634], ["Ga", 0.9996, 0.331, 0.5609], ["N", 0.0, 0.5, 0.5481], ["N", 0.1667, 0.8333, 0.5481], ["N", 0.0, 0.0, 0.5481], ["N", 0.1667, 0.3333, 0.5481], ["N", 0.3333, 0.6667, 0.5481], ["N", 0.3333, 0.1667, 0.5481], ["N", 0.5, 0.5, 0.5481], ["N", 0.6667, 0.8333, 0.5481], ["N", 0.5, 0.0, 0.5481], ["N", 0.6667, 0.3333, 0.5481], ["N", 0.8333, 0.6667, 0.5481], ["N", 0.8333, 0.1667, 0.5481], ["Ga", 0.0, 0.5, 0.5049], ["Ga", 0.1667, 0.8333, 0.5049], ["Ga", 0.0, 0.0, 0.5049], ["Ga", 0.1667, 0.3333, 0.5049], ["Ga", 0.3333, 0.6667, 0.5049], ["Ga", 0.3333, 0.1667, 0.5049], ["Ga", 0.5, 0.5, 0.5049], ["Ga", 0.6667, 0.8333, 0.5049], ["Ga", 0.5, 0.0, 0.5049], ["Ga", 0.6667, 0.3333, 0.5049], ["Ga", 0.8333, 0.6667, 0.5049], ["Ga", 0.8333, 0.1667, 0.5049], ["N", 0.1667, 0.6667, 0.4908], ["N", 0.3333, 1.0, 0.4908], ["N", 0.1667, 0.1667, 0.4908], ["N", 0.3333, 0.5, 0.4908], ["N", 0.5, 0.8333, 0.4908], ["N", 0.5, 0.3333, 0.4908], ["N", 0.6667, 0.6667, 0.4908], ["N", 0.8333, 1.0, 0.4908], ["N", 0.6667, 0.1667, 0.4908], ["N", 0.8333, 0.5, 0.4908], ["N", 0.0, 0.8333, 0.4908], ["N", 1.0, 0.3333, 0.4908], ["Ga", 0.1667, 0.6667, 0.4476], ["Ga", 0.3333, 1.0, 0.4476], ["Ga", 0.1667, 0.1667, 0.4476], ["Ga", 0.3333, 0.5, 0.4476], ["Ga", 0.5, 0.8333, 0.4476], ["Ga", 0.5, 0.3333, 0.4476], ["Ga", 0.6667, 0.6667, 0.4476], ["Ga", 0.8333, 1.0, 0.4476], ["Ga", 0.6667, 0.1667, 0.4476], ["Ga", 0.8333, 0.5, 0.4476], ["Ga", 0.0, 0.8333, 0.4476], ["Ga", 1.0, 0.3333, 0.4476], ["N", 0.0, 0.5, 0.4334], ["N", 0.1667, 0.8333, 0.4334], ["N", 0.0, 0.0, 0.4334], ["N", 0.1667, 0.3333, 0.4334], ["N", 0.3333, 0.6667, 0.4334], ["N", 0.3333, 0.1667, 0.4334], ["N", 0.5, 0.5, 0.4334], ["N", 0.6667, 0.8333, 0.4334], ["N", 0.5, 0.0, 0.4334], ["N", 0.6667, 0.3333, 0.4334], ["N", 0.8333, 0.6667, 0.4334], ["N", 0.8333, 0.1667, 0.4334], ["Ga", 0.0, 0.5, 0.3902], ["Ga", 0.1667, 0.8333, 0.3902], ["Ga", 0.0, 0.0, 0.3902], ["Ga", 0.1667, 0.3333, 0.3902], ["Ga", 0.3333, 0.6667, 0.3902], ["Ga", 0.3333, 0.1667, 0.3902], ["Ga", 0.5, 0.5, 0.3902], ["Ga", 0.6667, 0.8333, 0.3902], ["Ga", 0.5, 0.0, 0.3902], ["Ga", 0.6667, 0.3333, 0.3902], ["Ga", 0.8333, 0.6667, 0.3902], ["Ga", 0.8333, 0.1667, 0.3902], ["N", 0.1667, 0.6667, 0.3761], ["N", 0.3333, 1.0, 0.3761], ["N", 0.1667, 0.1667, 0.3761], ["N", 0.3333, 0.5, 0.3761], ["N", 0.5, 0.8333, 0.3761], ["N", 0.5, 0.3333, 0.3761], ["N", 0.6667, 0.6667, 0.3761], ["N", 0.8333, 1.0, 0.3761], ["N", 0.6667, 0.1667, 0.3761], ["N", 0.8333, 0.5, 0.3761], ["N", 0.0, 0.8333, 0.3761], ["N", 1.0, 0.3333, 0.3761], ["H", 0.3333, 1.0, 0.3535], ["H", 0.1667, 0.1667, 0.3535], ["H", 0.3333, 0.5, 0.3535], ["H", 0.5, 0.8333, 0.3535], ["H", 0.6667, 0.6667, 0.3535], ["H", 0.6667, 0.1667, 0.3535], ["H", 0.8333, 0.5, 0.3535], ["H", 0.0, 0.8333, 0.3535], ["H", 1.0, 0.3333, 0.3535], ["Ga", 0.0034, 0.4934, 0.9993], ["Ga", 0.1664, 0.8277, 0.9982], ["Ga", 0.0012, 0.9968, 0.0009], ["Ga", 0.1678, 0.3286, 0.9993], ["Ga", 0.3341, 0.6621, 0.9984], ["Ga", 0.3353, 0.1633, 0.0007], ["Ga", 0.5009, 0.5, 0.0028], ["Ga", 0.6746, 0.8299, 0.0001], ["Ga", 0.4994, 0.9978, 0.0006], ["Ga", 0.6649, 0.3291, 0.0015], ["Ga", 0.8328, 0.6601, 0.0007], ["Ga", 0.832, 0.1612, 0.9983], ["N", 0.1689, 0.6631, 0.0136], ["N", 0.3312, 0.9941, 0.0142], ["N", 0.1683, 0.1632, 0.014], ["N", 0.3318, 0.4972, 0.0144], ["N", 0.5034, 0.8299, 0.0123], ["N", 0.499, 0.3312, 0.0151], ["N", 0.6696, 0.6639, 0.0155], ["N", 0.836, 0.9983, 0.0144], ["N", 0.6669, 0.1637, 0.0142], ["N", 0.8359, 0.4947, 0.0136], ["N", 0.0003, 0.828, 0.0136], ["N", 0.0006, 0.3266, 0.0137], ["Ga", 0.1671, 0.6664, 0.0567], ["Ga", 0.3325, 0.9987, 0.0571], ["Ga", 0.1669, 0.1667, 0.0572], ["Ga", 0.3322, 0.4997, 0.0573], ["Ga", 0.5003, 0.8324, 0.0565], ["Ga", 0.4996, 0.3328, 0.0579], ["Ga", 0.6675, 0.667, 0.058], ["Ga", 0.8338, 0.0004, 0.0572], ["Ga", 0.6672, 0.1662, 0.0572], ["Ga", 0.8343, 0.4995, 0.0571], ["Ga", 0.0005, 0.8326, 0.057], ["Ga", 1.0, 0.3322, 0.0567], ["N", 0.0, 0.5, 0.0715], ["N", 0.1667, 0.8333, 0.0715], ["N", 0.0, 0.0, 0.0715], ["N", 0.1667, 0.3333, 0.0715], ["N", 0.3333, 0.6667, 0.0715], ["N", 0.3333, 0.1667, 0.0715], ["N", 0.5, 0.5, 0.0715], ["N", 0.6667, 0.8333, 0.0715], ["N", 0.5, 0.0, 0.0715], ["N", 0.6667, 0.3333, 0.0715], ["N", 0.8333, 0.6667, 0.0715], ["N", 0.8333, 0.1667, 0.0715], ["Ga", 0.0, 0.5, 0.1147], ["Ga", 0.1667, 0.8333, 0.1147], ["Ga", 0.0, 0.0, 0.1147], ["Ga", 0.1667, 0.3333, 0.1147], ["Ga", 0.3333, 0.6667, 0.1147], ["Ga", 0.3333, 0.1667, 0.1147], ["Ga", 0.5, 0.5, 0.1147], ["Ga", 0.6667, 0.8333, 0.1147], ["Ga", 0.5, 0.0, 0.1147], ["Ga", 0.6667, 0.3333, 0.1147], ["Ga", 0.8333, 0.6667, 0.1147], ["Ga", 0.8333, 0.1667, 0.1147], ["N", 0.1667, 0.6667, 0.1288], ["N", 0.3333, 1.0, 0.1288], ["N", 0.1667, 0.1667, 0.1288], ["N", 0.3333, 0.5, 0.1288], ["N", 0.5, 0.8333, 0.1288], ["N", 0.5, 0.3333, 0.1288], ["N", 0.6667, 0.6667, 0.1288], ["N", 0.8333, 1.0, 0.1288], ["N", 0.6667, 0.1667, 0.1288], ["N", 0.8333, 0.5, 0.1288], ["N", 0.0, 0.8333, 0.1288], ["N", 1.0, 0.3333, 0.1288], ["Ga", 0.1667, 0.6667, 0.1721], ["Ga", 0.3333, 1.0, 0.1721], ["Ga", 0.1667, 0.1667, 0.1721], ["Ga", 0.3333, 0.5, 0.1721], ["Ga", 0.5, 0.8333, 0.1721], ["Ga", 0.5, 0.3333, 0.1721], ["Ga", 0.6667, 0.6667, 0.1721], ["Ga", 0.8333, 1.0, 0.1721], ["Ga", 0.6667, 0.1667, 0.1721], ["Ga", 0.8333, 0.5, 0.1721], ["Ga", 0.0, 0.8333, 0.1721], ["Ga", 1.0, 0.3333, 0.1721], ["N", 0.0, 0.5, 0.1862], ["N", 0.1667, 0.8333, 0.1862], ["N", 0.0, 0.0, 0.1862], ["N", 0.1667, 0.3333, 0.1862], ["N", 0.3333, 0.6667, 0.1862], ["N", 0.3333, 0.1667, 0.1862], ["N", 0.5, 0.5, 0.1862], ["N", 0.6667, 0.8333, 0.1862], ["N", 0.5, 0.0, 0.1862], ["N", 0.6667, 0.3333, 0.1862], ["N", 0.8333, 0.6667, 0.1862], ["N", 0.8333, 0.1667, 0.1862], ["Ga", 0.0, 0.5, 0.2294], ["Ga", 0.1667, 0.8333, 0.2294], ["Ga", 0.0, 0.0, 0.2294], ["Ga", 0.1667, 0.3333, 0.2294], ["Ga", 0.3333, 0.6667, 0.2294], ["Ga", 0.3333, 0.1667, 0.2294], ["Ga", 0.5, 0.5, 0.2294], ["Ga", 0.6667, 0.8333, 0.2294], ["Ga", 0.5, 0.0, 0.2294], ["Ga", 0.6667, 0.3333, 0.2294], ["Ga", 0.8333, 0.6667, 0.2294], ["Ga", 0.8333, 0.1667, 0.2294], ["N", 0.1667, 0.6667, 0.2436], ["N", 0.3333, 1.0, 0.2436], ["N", 0.1667, 0.1667, 0.2436], ["N", 0.3333, 0.5, 0.2436], ["N", 0.5, 0.8333, 0.2436], ["N", 0.5, 0.3333, 0.2436], ["N", 0.6667, 0.6667, 0.2436], ["N", 0.8333, 1.0, 0.2436], ["N", 0.6667, 0.1667, 0.2436], ["N", 0.8333, 0.5, 0.2436], ["N", 0.0, 0.8333, 0.2436], ["N", 1.0, 0.3333, 0.2436], ["H", 0.3333, 1.0, 0.2661], ["H", 0.1667, 0.1667, 0.2661], ["H", 0.3333, 0.5, 0.2661], ["H", 0.5, 0.8333, 0.2661], ["H", 0.6667, 0.6667, 0.2661], ["H", 0.6667, 0.1667, 0.2661], ["H", 0.8333, 0.5, 0.2661], ["H", 0.0, 0.8333, 0.2661], ["H", 1.0, 0.3333, 0.2661], ["O", 0.1973, 0.3042, 0.7142], ["O", 0.1942, 0.4911, 0.9081], ["O", 0.5573, 0.8789, 0.7115], ["La", 0.0747, 0.353, 0.7529], ["O", 0.1593, 0.8017, 0.9578], ["O", 0.0083, 0.0412, 0.6608], ["O", 0.2932, 0.2568, 0.8352], ["O", 0.7078, 0.8309, 0.9598], ["O", 0.6509, 0.6667, 0.7071], ["O", 0.6497, 0.5265, 0.856], ["La", 0.4508, 0.4633, 0.8033], ["Hf", 0.3357, 0.2763, 0.7347], ["O", 0.4517, 0.6072, 0.8459], ["O", 0.2801, 0.0317, 0.7883], ["La", 0.9561, 0.0212, 0.87], ["O", 0.9655, 0.649, 0.8441], ["Hf", 0.9278, 0.7647, 0.8143], ["Hf", 0.632, 0.4602, 0.6868], ["O", 0.5065, 0.5186, 0.6626], ["O", 0.6232, 0.9008, 0.8577], ["O", 0.6816, 0.8363, 0.6602], ["O", 0.4747, 0.2832, 0.7063], ["Hf", 0.1578, 0.1157, 0.8066], ["O", 0.5896, 0.1613, 0.7598], ["La", 0.3253, 0.0216, 0.687], ["La", 0.8804, 0.8288, 0.6857], ["O", 0.8667, 0.1752, 0.874], ["O", 0.7905, 0.3457, 0.8567], ["O", 0.2396, 0.5717, 0.7832], ["Hf", 0.3416, 0.4773, 0.9336], ["O", 0.7928, 0.8061, 0.839], ["O", 0.4422, 0.391, 0.9131], ["Hf", 0.1252, 0.6042, 0.8111], ["O", 0.7633, 0.8703, 0.9022], ["O", 0.0905, 0.9528, 0.8397], ["La", 0.6922, 0.1151, 0.6971], ["O", 0.2401, 0.2731, 0.7758], ["O", 0.2156, 0.8078, 0.7295], ["Hf", 0.9296, 0.2923, 0.8344], ["O", 0.9542, 0.4118, 0.7973], ["Hf", 0.6373, 0.483, 0.9352], ["O", 0.7275, 0.1429, 0.8191], ["La", 0.7026, 0.9234, 0.8044], ["O", 0.7515, 0.6386, 0.9048], ["La", 0.2275, 0.891, 0.8694], ["O", 0.0414, 0.9103, 0.9071], ["Hf", 0.1758, 0.0877, 0.9303], ["O", 0.2659, 0.7344, 0.8417], ["O", 0.8569, 0.1844, 0.6601], ["La", 0.7405, 0.3869, 0.7712], ["O", 0.5886, 0.0742, 0.9049], ["O", 0.4656, 0.0732, 0.8468], ["Hf", 0.1494, 0.6504, 0.9332], ["O", 0.0108, 0.9847, 0.9598], ["O", 0.2158, 0.0634, 0.7312], ["Hf", 0.6354, 0.6958, 0.8706], ["O", 0.514, 0.0256, 0.6613], ["O", 0.1379, 0.3866, 0.658], ["O", 0.3016, 0.7641, 0.9005], ["O", 0.4944, 0.9166, 0.7944], ["Hf", 0.1145, 0.8815, 0.7541], ["Hf", 0.5073, 0.1568, 0.9338], ["Hf", 0.8277, 0.521, 0.8757], ["O", 0.4734, 0.6488, 0.902], ["O", 0.3353, 0.6508, 0.9565], ["O", 0.3387, 0.0925, 0.9044], ["O", 0.1429, 0.8143, 0.663], ["O", 0.9076, 0.1474, 0.7169], ["O", 0.7722, 0.6147, 0.7891], ["Hf", 0.6492, 0.0878, 0.8624], ["O", 0.6084, 0.7396, 0.7711], ["Hf", 0.8572, 0.8182, 0.9345], ["O", 0.5492, 0.3021, 0.8069], ["Hf", 0.7034, 0.6489, 0.7485], ["O", 0.5053, 0.4571, 0.7551], ["O", 0.9929, 0.1541, 0.8204], ["Hf", 0.5051, 0.7061, 0.6858], ["O", 0.077, 0.7363, 0.7892], ["O", 0.6334, 0.3267, 0.9609], ["O", 0.8257, 0.1543, 0.9583], ["O", 0.0016, 0.4464, 0.7217], ["Hf", 0.4815, 0.0928, 0.7979], ["Hf", 0.0369, 0.2125, 0.6822], ["O", 0.6558, 0.3538, 0.9054], ["O", 0.9886, 0.5818, 0.9042], ["La", 0.9656, 0.2896, 0.9241], ["La", 0.4751, 0.2888, 0.8648], ["O", 0.8076, 0.6293, 0.6608], ["O", 0.2961, 0.1582, 0.6584], ["O", 0.7368, 0.4976, 0.7267], ["O", 0.9191, 0.7911, 0.7355], ["O", 0.0251, 0.4844, 0.959], ["O", 0.9946, 0.9337, 0.7862], ["O", 0.676, 0.3397, 0.6622], ["O", 0.3369, 0.6114, 0.7146], ["O", 0.1106, 0.1877, 0.9058], ["La", 0.4051, 0.7725, 0.7525], ["La", 0.1501, 0.6136, 0.6901], ["O", 0.1886, 0.3243, 0.9584], ["O", 0.1178, 0.4655, 0.8465], ["O", 0.8096, 0.6436, 0.9596], ["O", 0.3553, 0.694, 0.6584], ["La", 0.5549, 0.8654, 0.9285], ["Hf", 0.2982, 0.6126, 0.8705], ["O", 0.5066, 0.5191, 0.9621], ["O", 0.4968, 0.0075, 0.9598], ["O", 0.3408, 0.1527, 0.9598]]}, "definitions": "The barrier for holes is the channel's valence edge less the insulator's, and that for electrons is the insulator's conduction edge less the channel's. By our own rule, the glass's valence edge passes over one filled level for every 20 anions, which in oxides usually puts it 0.2 to 0.7 eV under the highest, and with nitrogen can put it further. Its conduction edge passes over up to as many empty levels that are spread over fewer than ten atoms.", "run_times": ["r²SCAN and HSE06 on the channel's crystal (4 atoms): 11 s on 16 vCPUs (Intel Xeon).", "melt, quench and vibrations of the glass with PET-MAD, 6 runs (98 atoms): 1,473 to 1,861 s each on 4 vCPUs (AMD EPYC).", "r²SCAN relaxation of the glass in the DFT code, 6 runs (98 atoms): 194 to 507 s each on 16 vCPUs (AMD EPYC, Intel Xeon).", "levels of the glass in the DFT code, once with HSE06 and twice with dielectric-dependent PBE0, 6 runs (98 atoms): 481 to 1,260 s each on 16 vCPUs (AMD EPYC, Intel Xeon).", "melt and quench of the insulator on the channel with PET-MAD, 10 runs (275 atoms): 713 to 2,012 s each on 16 vCPUs (AMD EPYC, Intel Xeon).", "r²SCAN relaxation of the stack in the DFT code, 10 runs (365 atoms): 446 to 1,000 s each on 16 vCPUs (AMD EPYC, Intel Xeon)."]}